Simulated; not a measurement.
{"formula": "Lu2ZrO5", "space_group": "Cmcm", "property": "lattice thermal conductivity", "of": {"temperature_K": 300}, "method": {"name": "the phonons' Boltzmann equation with three-phonon, four-phonon and isotope scattering, and wave-like tunnelling between branches, on forces from r²SCAN", "program": "The DFT code, phono3py 4.13 and FourPhonon 1.3, with our own scripts for the force constants", "known_error": "In our test of r²SCAN near 300 K on 44 crystals that are bonded in three dimensions, it lay typically 13% above single crystals' measured values and 50% above polycrystals', and one in ten was off by a factor of 2."}, "notes": ["The crystal is taken as perfectly ordered, and any mixing of its elements on one kind of site, as in a solid solution, would usually lower the conductivity, and greatly if their masses differ widely.", "The conductivity is a mean over directions, for the perfect lattice as it is at 0 K, whether or not that survives to this temperature.", "The force constants were fitted to the forces in 86 randomly displaced supercells, with Born charges found by perturbation theory with r²SCAN.", "The strongest bonds set the cubic forces' share, which says little of a loosely held atom.", "The carriers' medians are weighted by the heat that each mode carries, and that of the free path needn't be the product of the other two. These medians follow whichever modes still carry the heat, so more scattering can raise them.", "Branches are counted from the lowest at each wavevector.", "The phonons' mesh has 550 wavevectors, and a listed mode's share of the heat is that of all its equivalent wavevectors together. The modes nearest Γ also stand for the longer waves that the mesh misses, so their shares, and those of the lowest frequencies, depend on the mesh.", "Tunnelling between branches is in the conductivity, and is left out of the shares of the heat and of the medians.", "The grains' walls are taken to scatter every phonon. The values by axis within one grain have the bulk crystal's tunnelling.", "Wavevectors q are in the reciprocal axes of the conventional cell. After ≡ comes the shortest equivalent one.", "The remaining notes are on the crystal's structure and ground state.", "The gap in r²SCAN is typically 20 to 30% too narrow, by our tests."], "structure": {"cell": {"a": 4.059, "b": 10.937, "c": 10.772}, "sites": [["Lu", "8f", 0, 0.1397, 0.0641], ["Zr", "4c", 0, 0.8201, 0.25], ["O", "4c", 0, 0.2556, 0.25], ["O", "8f", 0, 0.0481, 0.6182], ["O", "8f", 0, 0.2948, 0.5828]], "relaxed_in": "r²SCAN", "starting_structure": "a calculated one, made by putting other elements into a structure from the Materials Project or the Crystallography Open Database and relaxing it with the learned potential PET-OMat"}, "values": {"conductivity_W_per_m_K": 12, "conductivity_by_axis_W_per_m_K": {"a": 13, "b": 8.7, "c": 14}, "isotopically_pure_conductivity_W_per_m_K": 12, "conductivity_in_100_nm_grains_W_per_m_K": 6.4, "conductivity_by_axis_within_one_100_nm_grain_W_per_m_K": {"a": 7.7, "b": 4.4, "c": 7.0}, "frequency_below_which_heat_is_carried_in_100_nm_grains_cm-1": {"50%": 78, "90%": 259}, "percent_of_heat_by_the_lowest_three_branches_in_100_nm_grains": 53, "lattice_thermal_diffusivity_mm2_per_s": 5.4, "isochoric_heat_capacity_MJ_per_m3_K": 2.19, "heat_carriers": {"median_free_path_nm": 84, "median_speed_km_per_s": 2.8, "median_lifetime_ps": 24, "percent_of_heat_capacity_that_carries_half_the_heat": 1.0}, "frequency_below_which_heat_is_carried_cm-1": {"50%": 55, "90%": 168}, "percent_of_heat_by_frequency_cm-1": {"0 to 50": 43, "50 to 100": 37, "100 to 150": 7, "150 to 200": 4, "200 to 250": 2, "250 to 300": 1, "over 300": 5}, "percent_of_heat_by_branch": {"1": 30, "2": 25, "3": 17, "4": 5, "5": 4, "6": 1, "7 to 48": 17}, "modes_that_carry_the_most_heat": [{"branch": 2, "at": "q = (0, 0, 1/5)", "equivalent_wavevectors": 2, "frequency_cm-1": 20, "speed_km_per_s": 3.1, "lifetime_ps": 380, "percent_of_heat": 3.5}, {"branch": 1, "at": "q = (0, 1/5, 1/5)", "equivalent_wavevectors": 4, "frequency_cm-1": 22, "speed_km_per_s": 2.9, "lifetime_ps": 230, "percent_of_heat": 3.2}, {"branch": 2, "at": "q = (0, 1/5, 1/5)", "equivalent_wavevectors": 4, "frequency_cm-1": 30, "speed_km_per_s": 3.3, "lifetime_ps": 150, "percent_of_heat": 2.7}, {"branch": 2, "at": "q = (1/11, 0, 0)", "equivalent_wavevectors": 2, "frequency_cm-1": 23, "speed_km_per_s": 3.0, "lifetime_ps": 240, "percent_of_heat": 2.6}, {"branch": 3, "at": "q = (0, 1/5, 0)", "equivalent_wavevectors": 2, "frequency_cm-1": 37, "speed_km_per_s": 6.1, "lifetime_ps": 66, "percent_of_heat": 2.2}, {"branch": 2, "at": "q = (1/11, 1/5, 1/5)", "equivalent_wavevectors": 8, "frequency_cm-1": 35, "speed_km_per_s": 3.0, "lifetime_ps": 59, "percent_of_heat": 1.6}, {"branch": 1, "at": "q = (1/11, 1/5, 0)", "equivalent_wavevectors": 4, "frequency_cm-1": 28, "speed_km_per_s": 3.0, "lifetime_ps": 97, "percent_of_heat": 1.6}, {"branch": 3, "at": "q = (1/11, 1/5, 1/5)", "equivalent_wavevectors": 8, "frequency_cm-1": 63, "speed_km_per_s": 5.2, "lifetime_ps": 18, "percent_of_heat": 1.6}], "heat_capacity_weighted_anharmonic_linewidth_percent_of_frequency": 1.7, "cubic_forces_at_classical_thermal_displacements_percent_of_harmonic": 14, "four_phonon_percent_of_heat_carrying_phonons_scattering": 6, "tunnelling_percent_of_conductivity": 2}, "ground_state": {"method": "r²SCAN", "program": "dft", "energy_above_hull_meV_per_atom": 37, "magnetic_order": "none"}, "notes_on_the_results": {"notes": ["The conductivity would be 7% higher without four-phonon scattering, and 1% lower in the relaxation-time approximation.", "Our own correction for the longest sound waves, which phono3py's mesh samples poorly, gives 13% of the conductivity.", "Tunnelling isn't calculated again for the mean values without four-phonon scattering, with one isotope of each element and in grains, but is held at 0.28 W/(m K).", "By the fitted force constants, the lowest optical mode at Γ is 83 cm⁻¹, moving the atoms mostly along a, with 90% of its kinetic energy on Lu; and the lowest mode of the waves that double the cell, at the zone-boundary point q = (1, 0, 0) ≡ (0, 1, 0), is 35 cm⁻¹, moving the atoms mostly along a, with 70% of its kinetic energy on Lu, 18% on Zr and 12% on O. Under 40 cm⁻¹ the fit can be off by tens of cm⁻¹, and can hide a weak instability.", "A separate calculation of its harmonic spectrum, by frozen waves, found no imaginary mode at its own wavevectors."]}, "run_times": {"this_property": ["Drawing of randomly displaced supercells: 1 s on 4 vCPUs (AMD EPYC).", "r²SCAN single point, 14 runs: from 14 s (64 atoms, 2 k-points) to 45 s (64 atoms, 3 k-points) on 4 vCPUs (AMD EPYC), summing to 6.5 min.", "r²SCAN single point, 76 runs: from 10 s (48 atoms, 2×2×2 k-mesh) to 53 s (80 atoms, 6 k-points) on 16 vCPUs (AMD EPYC), summing to 25 min.", "r²SCAN DFPT permittivity and Born charges with their ground state (16 atoms, 48 k-points, further k-points of its own for the field's response): 57 s on 4 vCPUs (AMD EPYC 7R43).", "phono3py and FourPhonon, phonon Boltzmann transport with three-phonon scattering and randomly sampled four-phonon processes, after a fit of force constants to given forces (16 atoms, 550 three-phonon q-points): 4.0 min on 16 vCPUs (AMD EPYC).", "Together these used 8.3 vCPU-hours."]}}